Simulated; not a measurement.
{"formula": "ZnRh2Se4", "space_group": "Fd-3m", "property": "point defect", "of": {"defect": "Zn vacancy"}, "method": {"name": "HSE06 supercell at one k-point, with the atoms held where r²SCAN left them after a search in PBEsol, and corrected for its size", "program": "VASP 6.6.1, with our DFT code for the band gap and the permittivities, and pydefect 0.10.1 for the correction"}, "notes": ["At a charge of 0 or above, the vacancy's holes can bond the anions around it in many ways. So further starting structures brought those anions together, or moved one towards the empty site. The most promising new structures, if any, were also relaxed in r²SCAN, and count where it finds them clearly lower. A still lower one isn't ruled out. This method has missed carriers that trap themselves on low-spin Co in its oxides, so it may miss one on Rh here, and a level near a band edge may in truth be deeper.", "Each charge's spin was chosen at a k-point that splits degenerate levels, and in PBEsol unless another came close there, so a higher one may be the true one."], "caution": "Some of these results are doubtful; see the notes after them.", "structure": {"origin_choice": 2, "cell": {"a": 10.454}, "sites": [["Zn", "8a", 0.125, 0.125, 0.125], ["Rh", "16d", 0.5, 0.5, 0.5], ["Se", "32e", 0.2623, 0.2623, 0.2623]], "relaxed_in": "r²SCAN", "starting_structure": "a calculated one, made by putting other elements into a structure from the Materials Project or the Crystallography Open Database and relaxing it with the learned potential PET-OMat"}, "values": {"host_band_gap_eV": 1.33, "stable_charges": null, "transition_levels": [{"charges": "+1/0", "above_valence_band_eV": null, "below_conduction_band_eV": null}, {"charges": "0/-1", "above_valence_band_eV": null, "below_conduction_band_eV": null}, {"charges": "-1/-2", "above_valence_band_eV": 0.59, "below_conduction_band_eV": 0.75}]}, "ground_state": {"method": "r²SCAN", "program": "our DFT code", "energy_above_hull_meV_per_atom": 5, "magnetic_order": "none"}, "notes_on_the_results": {"notes": ["Charges from +2 to −2 were calculated, in a supercell of 56 atoms whose images lie 10.5 Å apart. There, at one mean-value k-point, away from Γ, VASP relaxed 23 defect structures with PBEsol, and then, with r²SCAN, the best at each charge that the defect held. A relaxation stops, often at its first step in the second functional, once it is predicted to gain under 4 meV more in the first or 8 meV in the second, and that gain is counted. One that runs out of steps may have up to 50 meV left. The size correction (after Kumagai and Oba) uses a static permittivity of 15.4.", "VASP then ran HSE06 on four of the defect's structures and on the perfect cell, with the atoms held. Those are the states that were stable in r²SCAN or might become so, and the hybrid hasn't tested any other charge. The valence-band top is the perfect cell's highest level, moved by r²SCAN's step from its k-point to the true top, and the gap of 1.3 eV is HSE06's by our DFT code.", "A carrier is widely spread in the hybrid. In so small a cell its exchange with itself and the size correction then make its level too deep, so that isn't settled. In our tests such acceptors came out 0.15 to 0.35 eV deeper than measured.", "As the Fermi level rises through the gap, the defect's charge seems to go from +1 to 0, then −1, then −2. (+1/0) isn't settled, and came out 0.01 eV above the valence-band top and 1.33 eV below the conduction-band bottom. (0/−1) isn't settled, and came out 0.37 eV above the valence-band top and 0.96 eV below the conduction-band bottom. (−1/−2) lies 0.59 eV above the valence-band top and 0.75 eV below the conduction-band bottom.", "Counting from the valence-band top, the study from r²SCAN's energies, in the same gap, has (+1/0) at 0.30 eV; (0/−1) at 0.59 eV; (−1/−2) at 0.82 eV. Not all of that study's levels are settled.", "At a charge of −2, its 4 nearest Se (at first 2.49 Å away) move by under 0.05 Å on average. At a charge of −1, with one unpaired electron and 49% of the atoms' spin on six Se, its 4 nearest Se (at first 2.49 Å away) move by under 0.05 Å on average. At a charge of 0, with two unpaired electrons and 40% of the atoms' spin on five Se, its 4 nearest Se (at first 2.49 Å away) move by under 0.05 Å on average. At a charge of +1, with one unpaired electron and 39% of the atoms' spin on four Se, its 4 nearest Se (at first 2.49 Å away) move by under 0.05 Å on average.", "At a charge of +1 and 0 a carrier has a wide orbital, which in so small a cell gains up to 0.11 eV too much by exchange with itself, so it may be bound that much less.", "The remaining notes are on the crystal's structure and ground state.", "At its size, the gap in r²SCAN is typically 20 to 40% too narrow, by our tests, and can be under half the real one."], "on_the_method": {"known_error": "This sort of defect wasn't checked systematically, but donors' levels deeper than 0.1 eV were 0.3 eV from measured ones on average, and anion vacancies' 0.5 eV."}}, "run_times": {"this_property": ["Our DFT code, r²SCAN single point (14 atoms, 3×3×3 k-mesh): 6 s on 4 vCPUs (AMD EPYC).", "Our DFT code, HSE06 single point with band energies (14 atoms, 4×4×4 k-mesh, bands at 3 k-points): 89 s on 16 vCPUs (AMD EPYC).", "Our DFT code, r²SCAN single point with band energies (14 atoms, 4×4×4 k-mesh, bands at 4 k-points): 9 s on 4 vCPUs (Intel Xeon).", "Our DFT code, r²SCAN DFPT Γ-point phonons, permittivity and Born charges with their ground state (14 atoms, 5×5×5 k-mesh, further k-points of its own for the field's response): 72 s on 16 vCPUs (AMD EPYC).", "pydefect, finite-size charge corrections, 23 runs: 2 to 3 s each on 4 vCPUs (AMD EPYC), summing to 49 s.", "Its runs, timed or not, include those on the perfect crystal, and the semilocal search for the defect's structures."]}}